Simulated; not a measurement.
{"title": "the first reaction of H• near the Si–O back bond of (*CH₂)₂(*O)SiF, on α-cristobalite SiO₂(101) with 4.9 single silanols per nm²", "sort": "an etchant's first reaction at a bond", "process": "chemical etching, by neutral molecules or atoms in a vacuum, with no ions, light or solvent", "equation": "the surface + H(g) → H (on the site's own Si81), with the surface's Si81–C85 parted", "notation": "A star marks an atom that is bound to the rest of the solid, a dot a dangling bond, and (g) one molecule or atom in the gas.", "surface": "α-cristobalite SiO₂(101) with 4.9 single silanols per nm². CH₂ took the place of two of the O atoms that bind the reacting atom to the solid. On the reacting Si atom, F took the place of OH.", "molecules": ["H, hydrogen atom"], "method": {"slab": "The slab was cut from the bulk crystal, with two sheets of tetrahedra. Its lowest layers are held at the bulk's places, and their cut bonds are capped with H. Its top was annealed with the learned potential PET-MAD-S 1.6, and r²SCAN+rVV10 then chose among several forms. For this record DFT relaxed all but the 40 held atoms of the slab's 115 (Si₃₂C₂H₁₉O₆₁F), in a periodic cell of 12.86 by 12.86 Å at 99° (1.63 nm²) that is 22.5 Å high. The cell's sides and the held atoms' places were set beforehand, with our DFT code, another plane-wave PAW code.", "dft": "Plane-wave PAW DFT in VASP 6.6.1, with a cutoff of 500 eV, the Γ point alone, Gaussian smearing of 0.01 eV and a dipole correction. Each gas is one molecule in a box, at the same cutoff. The PAW datasets are VASP's C_GW_new, F_GW_new, H_GW, O_GW_new and Si, whose projectors are applied in real space on slabs. Structures were converged on r²SCAN+rVV10's own forces, to 0.03 eV/Å unless a doubt says otherwise, by our optimiser, in which a learned potential only chooses the next point. Each energy is then a single point from a fresh start, with its total moment held at a whole number. Where a closed shell on a slab had orbitals that polarise easily, or a narrow gap, a start with opposed moments was tried too, and a triplet if that won, if the gap was narrow or, in r²SCAN+rVV10, if one atom had filled and empty levels close together. A molecule with a small gap was tried at other total moments. Other methods began from r²SCAN+rVV10's moments, and on a slab kept an open shell's total. The lowest state is given, and that search can miss a lower one. The values in HSE06-D3(BJ), rev-vdW-DF2 and RPBE are such single points on r²SCAN+rVV10's structures, and not those methods' own minima or saddles. RPBE has no dispersion term, so can put a state that dispersion binds, as it does a large adsorbed molecule, far too high. Short launches in RPBE start each run, seed its spins, and print the charges of r²SCAN+rVV10's orbitals, which they then hold still. Their energies and forces, of which VASP can warn, aren't used. HSE06's exact exchange is on VASP's coarser grid (PRECFOCK = Fast), which by an estimate puts about 1% of such cases off by 0.02 to 0.05 eV, or over 10% of a small value.", "search": "Paths were searched with the potential PET-MAD (PET-MAD-S 1.6, learned from r²SCAN without spin), with D3(BJ) added. From 2 choices of reacting atoms it relaxed 128 poses with the bonds half made, tried to climb from 14 of them to saddles, and drove the bonds from 42 other starts, and found 0 paths. The choices were of these sorts: at the reacting atom; at its neighbour. One of the lowest paths was then tried in DFT. Each saddle has a negative curvature in DFT, and was followed down on both sides. A lower path, or another reaction altogether, may exist. Any barrier between the gas and the path's start wasn't searched for in DFT. Beside those counts, a second search from 30 new starts, with another learned potential, offered DFT two further paths. The path that is given came from it. Paths that begin after some other reaction were refused.", "clusters": "A value “on a cluster” is the slab's in HSE06-D3(BJ), plus the named method's less HSE06-D3(BJ)'s on C2H10FOSi2, which is cut from each structure around the reacting atoms, with H on its 5 cut bonds. A gas is its own cluster. Those runs are PySCF's, all-electron and scalar-relativistic (X2C), with density fitting and no counterpoise correction. The functionals are in x2c-TZVPPall with added diffuse functions, and the VV10 and rVV10 terms are evaluated on densities that were converged without them. CCSD(T) is on restricted Hartree–Fock orbitals in x2c-TZVPPall, with a frozen core, and without the empty natural orbitals that MP2 and HSE06 hardly fill. MP2 adds those orbitals and the step to x2c-QZVPPall with diffuse functions, without extrapolating. Whatever the cluster leaves out, such as most of a molecule's binding by dispersion, stays the hybrid's. As a test of the cut, the change from r²SCAN+rVV10 to HSE06-D3(BJ) in the barrier differs by 0.02 eV between cluster and slab, or 3% of that value. In six steps of deposition, ωB97M-V's values on a cluster lay a mean 0.07 eV (6%) from its values on the whole slab in our DFT code, mostly binding more, and 0.19 eV (25%) for one adsorption.", "zero_point_terms": "They are harmonic, from the vibrations of 10 atoms at and around the reacting bonds, with all the others held. DFT's are from central differences of 0.03 Å, which soften the turning of an X–H, so that a free H₂'s or HF's reads up to about 200i cm⁻¹. "}, "known_errors": ["For five abstractions of H from silanes and germane by H or Br atoms in the gas, whose measured activation energies are 0.03 to 0.22 eV, r²SCAN+rVV10 and HSE06-D3(BJ) gave no barrier, and CCSD(T) on r²SCAN+rVV10's paths was 67% too low, so all missed our mark. The highest step of one atom's removal didn't predict the measured activation energies of eight whole etches of Si and SiO₂, and missed our mark. Three of those, all by halogens or their atoms, had a stage for which no path to a stable product was found, and the other five were off by 0.8 eV on average (about 80%). These checks, and any counts of repeated searches, are from calculations in our DFT code, another code. The quickest 26 of 28 steps that were searched afresh in both codes had the same sort of outcome, though in one a search found only a part of the path. Their r²SCAN+rVV10 barriers and other energies differed by a mean 0.018 eV (under 2%), and by at most 0.05 eV but for two reaction energies (0.13 and 0.28 eV), whose searches probably found different products. The other 2 weren't compared.", "In a random 44 steps with a whole barrier, a harder search from another seed moved that by a mean 0.04 eV (3%), and lowered no highest saddle by over 0.05 eV, but in two it found only a barrier 0.3 or 0.5 eV (5 or 48%) higher. Of eight with a partial or stray path, it lowered one by 1.05 eV (75% of those barriers' mean). Of 11 with no barrier, it gave a saddle in one. ", "Energies are electronic ones, extrapolated to no smearing, with no zero-point, thermal or entropy terms and no spin–orbit coupling. They hold for this slab and coverage, and the slab's size wasn't varied for this case.", "Only this bond was searched, so the etchant may react more easily at another. "], "doubts": ["Semilocal DFT spreads an unpaired electron too widely, which usually lowers a radical's barriers, and can remove them.", "Some of these results are doubtful; see the notes after them."], "reacting_bonds": {"mechanism_searched": "A search for the cleavage of just this bond found no path from the whole etchant and surface. So this one asked only for the radical's binding to either of its atoms, and the equation tells what followed.", "how_the_search_began": "at the reacting atom", "bonds_to_form": ["Si81–H116"]}, "outcome": "One saddle was found on the path.", "values": [{"quantity": "barrier", "definition": "The energy of the saddle less that of the path's start.", "eV": {"r²SCAN+rVV10": 0.67, "CCSD(T) on a cluster": 0.98, "HSE06-D3(BJ)": 0.83, "rev-vdW-DF2": 0.58, "RPBE": 0.73, "ωB97M-V on a cluster": 0.91}, "agreement": "The slab's 3 methods with dispersion span 0.25 eV, or 37% of r²SCAN+rVV10's value.", "zero_point_term_to_add_eV": {"r²SCAN+rVV10": 0.09}}, {"quantity": "saddle's energy from the gas", "definition": "The energy of the saddle less that of the reactants apart. It's negative where the saddle lies below the gas's level.", "eV": {"r²SCAN+rVV10": 0.57, "CCSD(T) on a cluster": 0.91, "HSE06-D3(BJ)": 0.74, "rev-vdW-DF2": 0.48, "RPBE": 0.71, "ωB97M-V on a cluster": 0.88}, "agreement": "The slab's 3 methods with dispersion agree on the sign, and span 0.26 eV, or 46% of r²SCAN+rVV10's value. RPBE, without dispersion, has the same sign as r²SCAN+rVV10.", "zero_point_term_to_add_eV": {"r²SCAN+rVV10": 0.11}}, {"quantity": "reverse barrier", "definition": "The energy of the saddle less that of the path's end.", "eV": {"r²SCAN+rVV10": 0.54, "CCSD(T) on a cluster": 0.76, "HSE06-D3(BJ)": 0.53, "rev-vdW-DF2": 0.38, "RPBE": 0.32, "ωB97M-V on a cluster": 0.67}, "agreement": "The slab's 3 methods with dispersion span 0.16 eV, or 30% of r²SCAN+rVV10's value.", "zero_point_term_to_add_eV": {"r²SCAN+rVV10": -0.05}}, {"quantity": "adsorption energy", "definition": "The energy of the path's start less that of the reactants apart. It's negative where the gas binds, before it reacts. Only places near the reacting sites were searched.", "eV": {"r²SCAN+rVV10": -0.11, "CCSD(T) on a cluster": -0.07, "HSE06-D3(BJ)": -0.08, "rev-vdW-DF2": -0.1, "RPBE": -0.02, "ωB97M-V on a cluster": -0.03}, "agreement": "The slab's 3 methods with dispersion agree on the sign, and span 0.03 eV, or 27% of r²SCAN+rVV10's value.", "zero_point_term_to_add_eV": {"r²SCAN+rVV10": 0.02}}, {"quantity": "reaction energy", "definition": "The energy of the path's end less that of the reactants apart. It's negative where the step releases energy. The product is the minimum in which this path ends, and may not be the lowest.", "eV": {"r²SCAN+rVV10": 0.03, "CCSD(T) on a cluster": 0.16, "HSE06-D3(BJ)": 0.22, "rev-vdW-DF2": 0.1, "RPBE": 0.39, "ωB97M-V on a cluster": 0.2}, "agreement": "The slab's 3 methods with dispersion agree on the sign, and span 0.19 eV.", "zero_point_term_to_add_eV": {"r²SCAN+rVV10": 0.16}}], "rate_constants": {"about": "log₁₀ of rates in s⁻¹ over one saddle at one site, by harmonic transition-state theory. Each takes its method's energies, and r²SCAN+rVV10's quantum vibrations of the atoms that the zero-point terms cover, with those under 50 cm⁻¹ raised to that. The spread is that of the methods with dispersion. It isn't the whole error, since tunnelling, other paths, anharmonic motion and the other atoms' entropy are left out. None is given where a barrier is too low for the theory, or from a molecule that the method binds by under 3kT. They haven't been checked against measurements, and aren't rates of growth or etching.", "tables": [{"of": "From the gas over the saddle. It's for a free site and an ideal gas at 1 Torr, and holds while adsorbed molecules mostly desorb again. None is given where they would mostly fill the site.", "rates": [{"celsius": 25, "log10_per_second": {"r²SCAN+rVV10": -6.1, "CCSD(T) on a cluster": -12.0, "HSE06-D3(BJ)": -9.1, "rev-vdW-DF2": -4.5, "RPBE": -8.6, "ωB97M-V on a cluster": -11.3}, "spread_in_decades": 7.5}, {"celsius": 250, "log10_per_second": {"r²SCAN+rVV10": -1.5, "CCSD(T) on a cluster": -4.8, "HSE06-D3(BJ)": -3.1, "rev-vdW-DF2": -0.6, "RPBE": -2.9, "ωB97M-V on a cluster": -4.4}, "spread_in_decades": 4.2}, {"celsius": 600, "log10_per_second": {"r²SCAN+rVV10": 1.0, "CCSD(T) on a cluster": -1.0, "HSE06-D3(BJ)": 0.0, "rev-vdW-DF2": 1.5, "RPBE": 0.2, "ωB97M-V on a cluster": -0.8}, "spread_in_decades": 2.5}]}, {"of": "From the path's start over the saddle. The molecule can desorb instead, so this doesn't rank gases by how readily they react.", "rates": [{"celsius": 25, "log10_per_second": {"r²SCAN+rVV10": -1.2, "CCSD(T) on a cluster": null, "HSE06-D3(BJ)": null, "rev-vdW-DF2": 0.4, "RPBE": null, "ωB97M-V on a cluster": null}}]}, {"of": "Backwards from the path's end over the saddle.", "rates": [{"celsius": 25, "log10_per_second": {"r²SCAN+rVV10": 4.3, "CCSD(T) on a cluster": 0.6, "HSE06-D3(BJ)": 4.5, "rev-vdW-DF2": 7.1, "RPBE": 8.0, "ωB97M-V on a cluster": 2.1}, "spread_in_decades": 6.5}, {"celsius": 250, "log10_per_second": {"r²SCAN+rVV10": 7.9, "CCSD(T) on a cluster": 5.8, "HSE06-D3(BJ)": 8.0, "rev-vdW-DF2": 9.4, "RPBE": 9.9, "ωB97M-V on a cluster": 6.6}, "spread_in_decades": 3.6}, {"celsius": 600, "log10_per_second": {"r²SCAN+rVV10": 9.8, "CCSD(T) on a cluster": 8.5, "HSE06-D3(BJ)": 9.8, "rev-vdW-DF2": 10.7, "RPBE": 11.0, "ωB97M-V on a cluster": 9.0}, "spread_in_decades": 2.2}]}]}, "states": {"about": "All of these are r²SCAN+rVV10's, unless a key names another method. An atom's number is its place in the cell, and a bonded neighbour is any atom within about 1.3 times the sum of the covalent radii, which at a saddle can be a mere contact. Energies count from the surface before the step, with any arriving gas far away. An imaginary wavenumber is from DFT's curvature along a direction that the optimiser's model gave, so its size is roughly a lower limit. Stiff vibrations are the harmonic ones above 1300 cm⁻¹, of the atoms around the reacting bonds alone. An atom's moment is that within its Voronoi cell. A slab's gap and edges are those of the whole thin slab at its k-points, surface states and underside included, so they aren't the material's own. The dipole is the whole cell's, and is positive where its positive end is on top. Bader's charges are from VASP's smooth valence density, in basins that critic2 found, and in tests lay up to 0.23 e from those of our DFT code (about 6% of Si's, and 10% of H's). ", "in_order": [{"state": "the surface before the step", "is": "a minimum", "stiff_vibrations_per_cm": [1368, 1382, 3019, 3025, 3078, 3079], "bonded_neighbours_Å": {"Si81": "F115 1.60, O57 1.63, C78 1.83, C85 1.84"}, "bader_charges_e": {"Si81": 3.04}, "gap_eV": {"r²SCAN+rVV10": 6.29, "HSE06-D3(BJ)": 7.11}, "band_edges_from_the_vacuum_eV": {"r²SCAN+rVV10": {"highest_filled": -7.67, "lowest_empty": -1.38}, "HSE06-D3(BJ)": {"highest_filled": -8.38, "lowest_empty": -1.28}}, "dipole_e_Å": 0.11}, {"state": "the arriving gas", "is": "an atom of H", "bonded_neighbours_Å": {"H116": "none"}, "bader_charges_e": {"H116": 0.0}, "moments_muB": {"molecule": 1.0, "H116": 1.0}}, {"state": "the path's start", "is": "a minimum", "energy_eV": -0.11, "lengths_Å": {"Si81–H116": 3.28}, "stiff_vibrations_per_cm": [1366, 1380, 3008, 3024, 3074, 3076], "bonded_neighbours_Å": {"Si81": "F115 1.62, O57 1.63, C78 1.83, C85 1.83", "H116": "none"}, "bader_charges_e": {"Si81": 3.04, "H116": 0.01}, "moments_muB": {"cell": 1.0, "H116": 0.95}, "gap_eV": {"r²SCAN+rVV10": 4.78, "HSE06-D3(BJ)": 6.74}, "dipole_e_Å": 0.12}, {"state": "the saddle", "is": "a saddle", "energy_eV": 0.57, "lengths_Å": {"Si81–H116": 1.66}, "stiff_vibrations_per_cm": [1372, 1381, 3020, 3034, 3071, 3104], "bonded_neighbours_Å": {"Si81": "O57 1.63, H116 1.66, F115 1.68, C78 1.83, C85 2.00", "H116": "Si81 1.66"}, "bader_charges_e": {"Si81": 2.96, "H116": -0.27}, "moments_muB": {"cell": 1.0, "H116": 0.48, "C85": 0.29}, "gap_eV": {"r²SCAN+rVV10": 2.04, "HSE06-D3(BJ)": 2.85}, "dipole_e_Å": 0.04}, {"state": "the path's end", "is": "a minimum", "energy_eV": 0.03, "lengths_Å": {"Si81–H116": 1.47}, "stiff_vibrations_per_cm": [1363, 1390, 2314, 3028, 3080, 3122, 3218], "bonded_neighbours_Å": {"Si81": "H116 1.47, O57 1.62, F115 1.63, C78 1.83", "H116": "Si81 1.47"}, "bader_charges_e": {"Si81": 2.97, "H116": -0.63}, "moments_muB": {"cell": 1.0, "C85": 0.73}, "gap_eV": {"r²SCAN+rVV10": 2.98, "HSE06-D3(BJ)": 3.82}, "dipole_e_Å": 0.09, "other_bonds_since_the_reactants": "Si81–C85 parted"}]}, "structures": {"about": "Positions in Å of the reacting groups and the atoms that hold them, with the vacuum along +z. The minima and saddles are r²SCAN+rVV10's. The slab is periodic in its plane, so two bonded atoms may be printed a cell apart.", "the path's start": "O57 5.25 11.05 11.61; C78 3.74 13.27 12.65; Si81 5.13 12.09 12.86; C85 6.67 13.02 13.19; F115 4.80 11.14 14.12; H116 4.81 13.67 15.71", "the saddle": "O57 5.40 11.14 11.67; C78 3.81 13.34 12.63; Si81 5.04 12.03 12.98; C85 6.74 13.05 13.26; F115 4.13 10.85 13.76; H116 5.61 12.12 14.54", "the path's end": "O57 5.14 10.82 11.70; C78 3.78 13.08 12.65; Si81 4.73 11.57 13.08; C85 6.83 13.83 13.37; F115 3.78 10.57 13.94; H116 5.86 11.72 13.99"}, "notes_on_the_results": {"doubts": ["By the path's end, Si81–C85 parted too. The search didn't ask for that, and the energies include it."]}, "run_times": ["relaxations with the learned potential PET-MAD and D3(BJ) (115 atoms): 46 s on 8 vCPUs (Intel Xeon).", "search for the step's paths with the learned potential PET-MAD and D3(BJ), 2 runs (116 atoms): 2,513 to 7,357 s each on 16 vCPUs (AMD EPYC).", "starts for a second search with the learned potential PET-MAD and D3(BJ), 2 runs (116 atoms): 380 to 590 s each on 8 vCPUs (AMD EPYC).", "searches for saddles and their ends with a learned potential, and not DFT, 2 runs (116 atoms): 24 to 125 s each on one shared H100.", "search for the lowest product with the learned potential PET-MAD and D3(BJ) (116 atoms): 475 s on 16 vCPUs (AMD EPYC).", "single points on a second search's paths with the learned potential PET-MAD and D3(BJ) (116 atoms): 82 s on 4 vCPUs (AMD EPYC).", "single points of a molecule or a capped cluster in HSE06-D3(BJ), ωB97M-V, r²SCAN+rVV10, in a triple-zeta basis, in PySCF, 5 runs (1 to 16 atoms): 7 to 213 s each on 8 vCPUs (AMD EPYC, Intel Xeon).", "CCSD(T) of a molecule or a capped cluster in a triple-zeta basis, with MP2 in a quadruple-zeta one, in PySCF, 2 runs (1 to 15 atoms): 4 to 169 s each on 8 vCPUs (AMD EPYC).", "CCSD(T) of a molecule or a capped cluster in a triple-zeta basis, with MP2 in a quadruple-zeta one, in PySCF, 3 runs (16 atoms): 562 to 987 s each on 16 vCPUs (AMD EPYC).", "search for open lines to the bond with the learned potential PET-MAD and D3(BJ) (116 atoms): 527 s on 16 vCPUs (AMD EPYC)."]}